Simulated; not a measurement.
{"formula": "In5As3S3", "space_group": "Pmm2", "property": "quasiparticle band gap", "method": {"name": "G₀W₀ from r²SCAN, without phonons or spin–orbit coupling, but for the values that name the coupling", "program": "dft", "known_error": "In our tests on 16 semiconductors with heavy atoms, none an oxide, G₀W₀ from r²SCAN missed the measured band gap by 0.2 eV on average without spin–orbit coupling, and by 0.13 with it."}, "notes": ["For the gap with spin–orbit coupling, each band edge is moved as the coupling moves it in r²SCAN.", "The DFT code gives the quasiparticle levels, and our own scripts extrapolate them in plane waves and k-points and interpolate them onto a denser mesh of k-points.", "Coordinates of k are in the reciprocal axes of the conventional cell."], "caution": "Some of these results are doubtful; see the notes after them.", "values": {"band_gap_eV": 1.16, "gap_type": "direct, or nearly so", "valence_top_at": "Γ", "conduction_bottom_at": "Γ", "least_direct_gap_eV": 1.16, "numerical_error_eV": 0.07, "quasiparticle_weight_at_valence_top": 0.76, "quasiparticle_weight_at_conduction_bottom": 0.77, "gap_between_the_same_states_in_r²SCAN_eV": 0.68, "gap_between_the_same_states_with_bare_exchange_eV": 5.3, "band_gap_with_spin_orbit_eV": 1.14, "least_direct_gap_with_spin_orbit_eV": 1.14}, "structure": {"cell": {"a": 4.167, "b": 12.451, "c": 5.933}, "sites": [["In", "1a", 0, 0, 0], ["In", "2g", 0, 0.3485, 0.0274], ["In", "2h", 0.5, 0.1768, 0.5052], ["As", "1c", 0.5, 0, 0.2634], ["As", "2g", 0, 0.1779, 0.7669], ["S", "1b", 0, 0.5, 0.7775], ["S", "2h", 0.5, 0.3461, 0.2776]], "relaxed_in": "r²SCAN+rVV10", "starting_structure": "a calculated one, made by putting other elements into a structure from the Materials Project or the Crystallography Open Database and relaxing it with the learned potential PET-OMat"}, "ground_state": {"method": "r²SCAN+rVV10", "program": "dft", "energy_above_hull_meV_per_atom": 55, "band_gap_eV": 0.64, "magnetic_order": "none"}, "notes_on_the_results": {"notes": ["G₀W₀ starts from r²SCAN without rVV10, whose gap on this structure is 0.68 eV.", "Other k-points, in another valley or along a flat band, lie so near an edge in energy that whether the gap is direct is too close to tell. Taken at face value, the valence band is 0.01 eV lower at the zone-boundary point k = (0, 0.5, 0) than at Γ.", "On 48 k-points, with the screening and the empty bands cut off at 100 eV, G₀W₀'s gap is an unconverged 1.09 eV. Extrapolating the mesh, from 18 and 48 points, changes that by +0.06 eV. Extrapolating the basis, by runs with harder PAW files and cutoffs of up to 260 eV on a coarser mesh, and by a remainder that is fitted to higher cutoffs in small cells, changes it by 0.00 eV. The numerical error is about ±0.07 eV, mostly from the k-mesh.", "Spin–orbit coupling changes r²SCAN's gap by under 0.02 eV."]}, "run_times": {"this_property": ["G₀W₀@r²SCAN quasiparticle energies with their ground state, 4 runs (11 atoms): from 26 s (4 k-points, 763 bands, 100 eV screening cutoff) to 2.2 min (4 k-points, 1,565 bands, 165 eV screening cutoff) on 4 vCPUs (AMD EPYC), summing to 5.0 min.", "G₀W₀@r²SCAN quasiparticle energies with their ground state, 2 runs (11 atoms): 85 s (48 k-points, 763 bands, 100 eV screening cutoff) and 2.5 min (4 k-points, 3,014 bands, 260 eV screening cutoff) on 16 vCPUs (AMD EPYC).", "r²SCAN+rVV10 single point with band energies (11 atoms, 72 k-points, bands at 17 k-points): 25 s on 4 vCPUs (AMD EPYC).", "r²SCAN single point, 2 runs (11 atoms): 13 s (32 k-points) and 29 s (150 k-points) on 4 vCPUs (AMD EPYC).", "r²SCAN single point with band energies (11 atoms, 72 k-points, bands at 111 k-points): 17 s on 16 vCPUs (AMD EPYC).", "r²SCAN single point with band energies (11 atoms, 72 k-points, bands at 15 k-points): 14 s on 4 vCPUs (AMD EPYC).", "r²SCAN+SOC single point with band energies (11 atoms, 60 k-points, with a search for the band edges over many further k-points): 21 s on 16 vCPUs (AMD EPYC).", "Together these used 98 vCPU-minutes."]}}